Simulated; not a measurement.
{"formula": "IrO2H5Cl6", "space_group": "C2/c", "property": "magnetic ground state among collinear orders", "method": {"name": "r²SCAN+rVV10", "program": "dft", "known_error": "On insulators without a U in our tests, it told rightly whether a magnet has a net moment or is an antiferromagnet in 124 of 135, missed measured ordered moments by 0.4 μB on average, and gave an order to 9 of 22 that really have none. Its competing phases and elements may have used any of our builds. Put on one zero, their energies agreed within 0.13 meV per atom in nine of ten, but about one magnetic run in fifty ended in another state."}, "notes": ["The moments are spins alone, and a site's is that within a sphere whose radius is about 0.4 of its atom's shortest bond. That holds only a third to three quarters of a 4d or 5d ion's spin.", "A label such as Cl1 counts that element's sites, in the structure's order.", "The values with spin–orbit coupling rest on a further run, with no atom moved and the spins started along c. All the others leave it out.", "Without a U, the gap in r²SCAN+rVV10 of a compound with moments on an open d shell can be several times too narrow.", "The magnetic orders were compared without spin–orbit coupling, which is strong on Ir, and can change which is lowest."], "caution": "Some of these results are doubtful; see the notes after them.", "structure": {"cell": {"a": 11.419, "b": 6.691, "c": 13.119, "beta": 118.97}, "sites": [["Ir", "4c", 0.25, 0.25, 0], ["O", "8f", 0.014, 0.2083, 0.1655], ["H", "4e", 0, 0.2202, 0.25], ["H", "8f", 0.0672, 0.1945, 0.4097], ["H", "8f", 0.0771, 0.2995, 0.1591], ["Cl", "8f", 0.025, 0.2929, 0.8931], ["Cl", "8f", 0.2173, 0.0465, 0.5747], ["Cl", "8f", 0.2489, 0.0739, 0.8475]], "relaxed_in": "r²SCAN+rVV10", "starting_structure": "a guess, made by putting other elements into another crystal's structure, and relaxing or resizing it with learned potentials"}, "values": {"magnetic_order": "antiferromagnetic", "kind_of_order_is_decided_in_this_method": true, "net_moment_μB_per_formula_unit": 0.0, "site_moments_μB": {"Ir": [0.87, -0.87], "Cl1": [0.13, -0.13], "Cl2": [0.05, -0.05], "Cl3": [0.05, -0.05]}, "with_spin_orbit": {"sizes_of_spin_moments_μB": {"Ir": 0.72}}, "without_it_on_the_same_k_points": {"sizes_of_spin_moments_μB": {"Ir": 0.87}}, "list_of_orders": [{"order": "the ground state's order (spins opposed in all of the Ir–Ir pairs at 6.38 Å, none at 6.61 Å and all at 6.64 Å)", "energy_meV_per_magnetic_atom": -20}, {"order": "spins opposed in half of the Ir–Ir pairs at 6.38 Å, none at 6.61 Å and all at 6.64 Å", "energy_meV_per_magnetic_atom": -13.9}, {"order": "spins opposed in all of the Ir–Ir pairs at 6.38 Å, none at 6.61 Å and none at 6.64 Å", "energy_meV_per_magnetic_atom": -10.4}, {"order": "spins opposed in all of the Ir–Ir pairs at 6.38 Å, all at 6.61 Å and half at 6.64 Å", "energy_meV_per_magnetic_atom": -9.5}, {"order": "parallel spins", "energy_meV_per_magnetic_atom": 0}]}, "ground_state": {"method": "r²SCAN+rVV10", "program": "dft", "energy_above_hull_meV_per_atom": 0}, "notes_on_the_results": {"notes": ["By their coarse meshes of k-points, the list's energies can be several meV off.", "Spins are opposed in all of the Ir–Ir pairs at 6.27 Å and in all at 6.62 Å. The spins form alternating (100) layers, 5.0 Å apart. With its spins parallel, the net moment is 2.00 μB per formula unit, which counts the spin outside the spheres too.", "This is the lowest state found from ten collinear starts. The list's distances and energies, per Ir, are from rougher runs with fewer k-points, on the structure relaxed from parallel spins. With the two compared states relaxed and with the full k-points, this state lies 26 meV per Ir below parallel spins. The list leaves out further states, from −6.5 up.", "The ground state's band edges weren't searched for again with spin–orbit coupling, so its gap with that may be too wide.", "By the formula's charges, its Ir has four 5d electrons, and in an octahedron spin–orbit coupling usually leaves such an ion with no moment (J = 0). So the real crystal may well have no moments on Ir, and no order of them. In our tests K₂OsBr₆ and Ba₂YIrO₆ kept their moments even with the coupling, though both are really non-magnetic (Warzanowski et al., doi:10.1103/PhysRevB.108.125120, 2023; and Hammerath et al., arXiv:1707.06027, 2017)."]}}